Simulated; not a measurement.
{"material": "amorphous Ti₀.₆Sc₀.₄O₁.₈ on monolayer WS₂", "family": "amorphous insulators on monolayer channels", "design": {"channel": "WS2", "host": "Ti", "guest": "Sc", "share": 0.4, "nitrogen": 0}, "what": "one cell of amorphous Ti₀.₆Sc₀.₄O₁.₈", "formula": "Sc16Ti24O72", "method": "Quenched from the melt with the learned potential PET-MAD, which also gave the vibrations, and relaxed with its cell in r²SCAN (our DFT code). The gap with vibrations is from one snapshot, so its difference from the gap at rest is noisy. A gap is at Γ. It passes over one filled level for every 20 anions, and up to as many empty ones that are spread over fewer than ten atoms. The optical permittivity is from r²SCAN in VASP.", "check_against_measurements": {"summary": "This method failed its check, against 20 barriers for holes by photoemission on MoS₂ and WS₂ of one or more layers. A change of insulator was 1.31 eV off (root mean square), where 0.5 was allowed and predicting no change gives 1.28. The values were 1.0 eV off, and the worst, one each of TiO₂ and ZnO, 2.5 eV. Three changes of channel on silica were 0.95 eV off, against 0.57. Six conduction edges by internal photoemission were from 0.4 eV too low to 1.4 eV too high. These figures are from before hydrogen was tethered to the anions in the melt. The channel's gap, which the barrier for electrons subtracts, is unchecked, as are the density, the permittivity and the bonds.", "properties": {}}, "caveats": ["By our own rule, a cell is partly crystallised if its cations' strongest Bragg peak is over half a perfect crystal's. Glassy ones have 0.15 to 0.4 of it, and some lie between.", "The hybrid's gaps of these glasses can miss those of real films by about 2 eV either way. Silica's is 9.9 eV against a measured 8.9 (Afanas'ev and Stesmans, 2000)."], "quench_ps": 13.8, "partly_crystallised": false, "density_g_cm3": 3.354, "optical_permittivity_zz": 4.258, "gap_ev": {"r2scan": 3.512, "hse06": 4.72, "dielectric_dependent_pbe0": 5.34, "dielectric_dependent_pbe0_with_vibrations": 4.916}, "cations": {"Sc": {"anions_around": 5.875, "median_bond_angstrom": 2.126}, "Ti": {"anions_around": 5.333, "median_bond_angstrom": 1.929}}, "largest_force_left_ev_angstrom": 0.039, "structure_from_learned_potential": {"lattice_angstrom": [[11.439, 0.0, 0.0], [0.0, 11.439, 0.0], [0.0, 0.0, 11.439]], "sites_fractional": [["Ti", 0.1794, 0.806, 0.269], ["Sc", 0.7504, 0.2784, 0.2818], ["O", 0.6065, 0.5967, 0.4447], ["Ti", 0.3836, 0.0048, 0.5732], ["O", 0.4639, 0.2062, 0.8264], ["O", 0.722, 0.414, 0.7301], ["Ti", 0.1987, 0.557, 0.3392], ["Ti", 0.0254, 0.2573, 0.6247], ["Ti", 0.8775, 0.1233, 0.4614], ["O", 0.1193, 0.3739, 0.7184], ["Ti", 0.5941, 0.2442, 0.5043], ["O", 0.2775, 0.7182, 0.3668], ["O", 0.9903, 0.9647, 0.7716], ["O", 0.6178, 0.8443, 0.5914], ["O", 0.0168, 0.8212, 0.2105], ["O", 0.2144, 0.8419, 0.1115], ["O", 0.7724, 0.0668, 0.7526], ["O", 0.5679, 0.6272, 0.1221], ["O", 0.8616, 0.2381, 0.5799], ["Ti", 0.7472, 0.9929, 0.1159], ["O", 0.8788, 0.5553, 0.5624], ["O", 0.9391, 0.2832, 0.7678], ["O", 0.9837, 0.2031, 0.9505], ["Ti", 0.5629, 0.742, 0.0184], ["O", 0.6391, 0.6924, 0.8897], ["Ti", 0.1401, 0.0135, 0.4474], ["O", 0.1171, 0.4285, 0.257], ["O", 0.7174, 0.1418, 0.4248], ["O", 0.5594, 0.8332, 0.3635], ["O", 0.1162, 0.5985, 0.4705], ["O", 0.6996, 0.2456, 0.8773], ["Ti", 0.4652, 0.2794, 0.2365], ["Ti", 0.1465, 0.9813, 0.7439], ["Sc", 0.4757, 0.4675, 0.4271], ["O", 0.9742, 0.0118, 0.3763], ["O", 0.1604, 0.9201, 0.5968], ["Ti", 0.0437, 0.8662, 0.0679], ["Ti", 0.9705, 0.1294, 0.0808], ["O", 0.0736, 0.2323, 0.1631], ["Sc", 0.244, 0.6831, 0.0432], ["Sc", 0.6493, 0.9693, 0.444], ["Ti", 0.3194, 0.1502, 0.8629], ["O", 0.6301, 0.2133, 0.663], ["O", 0.1486, 0.1684, 0.3587], ["O", 0.2035, 0.8736, 0.84], ["O", 0.0862, 0.4323, 0.9639], ["Sc", 0.2067, 0.1064, 0.1986], ["O", 0.224, 0.9656, 0.3073], ["O", 0.0907, 0.833, 0.4185], ["Ti", 0.3634, 0.5966, 0.6951], ["Sc", 0.3759, 0.8906, 0.8628], ["O", 0.7353, 0.3698, 0.144], ["O", 0.3689, 0.8502, 0.5388], ["O", 0.4963, 0.4405, 0.2414], ["Sc", 0.0699, 0.5186, 0.6163], ["Sc", 0.9911, 0.5753, 0.9227], ["O", 0.789, 0.816, 0.7595], ["Sc", 0.2117, 0.7507, 0.5318], ["Ti", 0.9243, 0.8569, 0.4294], ["O", 0.6634, 0.8392, 0.0956], ["Sc", 0.6806, 0.7727, 0.2642], ["O", 0.5955, 0.1929, 0.2219], ["O", 0.8943, 0.9567, 0.0518], ["O", 0.4582, 0.7269, 0.7356], ["O", 0.6914, 0.3607, 0.4303], ["O", 0.824, 0.7607, 0.3656], ["O", 0.3332, 0.5062, 0.0593], ["O", 0.7304, 0.952, 0.272], ["O", 0.3952, 0.4623, 0.7609], ["O", 0.9796, 0.6128, 0.753], ["Ti", 0.7008, 0.5398, 0.8491], ["Sc", 0.6121, 0.0865, 0.8384], ["O", 0.6468, 0.0634, 0.0096], ["O", 0.4044, 0.7594, 0.985], ["O", 0.5595, 0.9131, 0.8303], ["O", 0.5781, 0.4677, 0.9182], ["O", 0.495, 0.3173, 0.0637], ["Ti", 0.8563, 0.9435, 0.6958], ["O", 0.2338, 0.2654, 0.951], ["Sc", 0.5356, 0.3557, 0.7602], ["Sc", 0.7064, 0.4944, 0.5501], ["O", 0.1807, 0.6414, 0.1958], ["Sc", 0.2049, 0.3705, 0.0984], ["O", 0.2077, 0.6329, 0.6788], ["Sc", 0.5066, 0.7373, 0.4988], ["O", 0.3527, 0.0379, 0.9608], ["O", 0.3099, 0.4633, 0.3763], ["O", 0.2758, 0.0878, 0.5045], ["O", 0.9339, 0.7995, 0.586], ["Ti", 0.8639, 0.6769, 0.6636], ["O", 0.3132, 0.2449, 0.1867], ["O", 0.5423, 0.3955, 0.5815], ["Ti", 0.7809, 0.2533, 0.7396], ["O", 0.8164, 0.1475, 0.1433], ["O", 0.3985, 0.5975, 0.5418], ["O", 0.0359, 0.1121, 0.5583], ["O", 0.1605, 0.1488, 0.7797], ["Ti", 0.0918, 0.2962, 0.8659], ["O", 0.5217, 0.0691, 0.5165], ["O", 0.9145, 0.2439, 0.3479], ["Sc", 0.6638, 0.2488, 0.053], ["O", 0.0568, 0.3586, 0.5012], ["O", 0.8253, 0.5413, 0.9372], ["Ti", 0.0651, 0.2981, 0.3394], ["O", 0.3458, 0.0221, 0.7328], ["O", 0.0678, 0.7169, 0.9885], ["O", 0.8202, 0.9713, 0.5253], ["Ti", 0.6139, 0.7881, 0.7421], ["O", 0.0998, 0.0253, 0.0806], ["O", 0.4683, 0.2772, 0.4035], ["Ti", 0.4904, 0.4751, 0.0783], ["O", 0.7, 0.6286, 0.6905]]}, "structure_after_r2scan": {"lattice_angstrom": [[11.383, 0.093, 0.154], [0.093, 11.359, -0.168], [0.154, -0.168, 11.571]], "sites_fractional": [["Ti", 0.1809, 0.8024, 0.2676], ["Sc", 0.7517, 0.278, 0.2814], ["O", 0.6098, 0.5912, 0.4515], ["Ti", 0.3828, 0.0055, 0.574], ["O", 0.461, 0.2069, 0.8251], ["O", 0.7188, 0.4154, 0.7304], ["Ti", 0.2023, 0.5565, 0.3393], ["Ti", 0.0171, 0.2607, 0.625], ["Ti", 0.8789, 0.1253, 0.4601], ["O", 0.1047, 0.3778, 0.722], ["Ti", 0.5902, 0.2439, 0.505], ["O", 0.2807, 0.7142, 0.3629], ["O", 0.9864, 0.9688, 0.7662], ["O", 0.6194, 0.8441, 0.593], ["O", 0.0183, 0.8216, 0.2142], ["O", 0.2166, 0.8365, 0.112], ["O", 0.7669, 0.0693, 0.748], ["O", 0.5693, 0.6292, 0.1225], ["O", 0.8584, 0.2486, 0.5784], ["Ti", 0.7494, 0.9919, 0.1147], ["O", 0.8807, 0.5511, 0.5648], ["O", 0.9343, 0.2692, 0.7714], ["O", 0.9834, 0.2048, 0.9564], ["Ti", 0.5589, 0.7427, 0.021], ["O", 0.6372, 0.6981, 0.8891], ["Ti", 0.1432, 0.0139, 0.4466], ["O", 0.1187, 0.4273, 0.2597], ["O", 0.7184, 0.1414, 0.4238], ["O", 0.5667, 0.8296, 0.3648], ["O", 0.1168, 0.6006, 0.4707], ["O", 0.6903, 0.2516, 0.8752], ["Ti", 0.467, 0.2793, 0.2341], ["Ti", 0.1456, 0.9804, 0.7439], ["Sc", 0.4777, 0.4658, 0.429], ["O", 0.9763, 0.0113, 0.376], ["O", 0.1609, 0.921, 0.5959], ["Ti", 0.0466, 0.8619, 0.0717], ["Ti", 0.9755, 0.1309, 0.0844], ["O", 0.0776, 0.2316, 0.1637], ["Sc", 0.2449, 0.6737, 0.0439], ["Sc", 0.6532, 0.9683, 0.4433], ["Ti", 0.3182, 0.148, 0.8632], ["O", 0.6277, 0.2156, 0.6615], ["O", 0.1507, 0.1678, 0.3568], ["O", 0.1994, 0.8743, 0.8395], ["O", 0.0839, 0.4329, 0.9656], ["Sc", 0.2117, 0.1031, 0.1972], ["O", 0.2275, 0.9638, 0.3063], ["O", 0.095, 0.8336, 0.4187], ["Ti", 0.3606, 0.6017, 0.6938], ["Sc", 0.3725, 0.8862, 0.8625], ["O", 0.7423, 0.3715, 0.1475], ["O", 0.3712, 0.8515, 0.5333], ["O", 0.4992, 0.4408, 0.243], ["Sc", 0.0696, 0.5209, 0.615], ["Sc", 0.9902, 0.5743, 0.919], ["O", 0.7866, 0.8199, 0.7587], ["Sc", 0.2157, 0.7498, 0.529], ["Ti", 0.9262, 0.8554, 0.4277], ["O", 0.6563, 0.8445, 0.0954], ["Sc", 0.6864, 0.7736, 0.2568], ["O", 0.6004, 0.1927, 0.2171], ["O", 0.8959, 0.9467, 0.0532], ["O", 0.4538, 0.7325, 0.7362], ["O", 0.688, 0.3601, 0.4304], ["O", 0.8253, 0.7618, 0.3629], ["O", 0.3345, 0.5016, 0.0642], ["O", 0.7333, 0.9511, 0.2694], ["O", 0.3918, 0.4689, 0.7612], ["O", 0.9764, 0.6179, 0.7527], ["Ti", 0.6988, 0.542, 0.8493], ["Sc", 0.6086, 0.0877, 0.8426], ["O", 0.6568, 0.0658, 0.0061], ["O", 0.4016, 0.7567, 0.9836], ["O", 0.5551, 0.9167, 0.8304], ["O", 0.5743, 0.4728, 0.9193], ["O", 0.5034, 0.3165, 0.0633], ["Ti", 0.8556, 0.9434, 0.6911], ["O", 0.2311, 0.2658, 0.9499], ["Sc", 0.5317, 0.3573, 0.7629], ["Sc", 0.7078, 0.4897, 0.5531], ["O", 0.1791, 0.6384, 0.1968], ["Sc", 0.202, 0.3679, 0.098], ["O", 0.2046, 0.6369, 0.6769], ["Sc", 0.5129, 0.7368, 0.4988], ["O", 0.3531, 0.0382, 0.9605], ["O", 0.3116, 0.4602, 0.3778], ["O", 0.2744, 0.0892, 0.5074], ["O", 0.9304, 0.798, 0.5827], ["Ti", 0.8614, 0.6777, 0.6642], ["O", 0.3161, 0.2426, 0.182], ["O", 0.538, 0.395, 0.5832], ["Ti", 0.7756, 0.2505, 0.7387], ["O", 0.8201, 0.1457, 0.1463], ["O", 0.3957, 0.6036, 0.5407], ["O", 0.033, 0.1146, 0.5563], ["O", 0.1602, 0.1483, 0.7827], ["Ti", 0.0876, 0.2938, 0.8652], ["O", 0.521, 0.0692, 0.5168], ["O", 0.9161, 0.2448, 0.3502], ["Sc", 0.6751, 0.2498, 0.0529], ["O", 0.0599, 0.3599, 0.503], ["O", 0.8228, 0.5442, 0.9356], ["Ti", 0.0672, 0.3006, 0.344], ["O", 0.3438, 0.0179, 0.7333], ["O", 0.0721, 0.7109, 0.9905], ["O", 0.8207, 0.9735, 0.5235], ["Ti", 0.6124, 0.7903, 0.7419], ["O", 0.1017, 0.022, 0.0825], ["O", 0.4703, 0.2756, 0.4], ["Ti", 0.4928, 0.4745, 0.0819], ["O", 0.698, 0.6295, 0.6917]]}, "run_times": ["r²SCAN and HSE06 on the channel in our DFT code, 2 runs (3 to 12 atoms): 22 to 28 s each on 16 vCPUs (AMD EPYC, Intel Xeon).", "melt, quench and vibrations of the glass with PET-MAD, 6 runs (112 atoms): 1,436 to 2,249 s each on 4 vCPUs (AMD EPYC, Intel Xeon).", "r²SCAN relaxation of the glass in our DFT code, 6 runs (112 atoms): 162 to 376 s each on 16 vCPUs (AMD EPYC, Intel Xeon).", "levels of the glass in our DFT code, once with HSE06 and twice with dielectric-dependent PBE0, 6 runs (112 atoms): 349 to 673 s each on 16 vCPUs (AMD EPYC, Intel Xeon).", "melt and quench of the film with PET-MAD, 16 runs (124 atoms): 1,989 to 2,573 s each on 4 vCPUs (AMD EPYC).", "relaxation of the sheet on the film with PET-MAD and D3, 16 runs (160 atoms): 402 to 742 s each on 4 vCPUs (AMD EPYC).", "r²SCAN+rVV10 relaxation of the stack in our DFT code, 16 runs (160 atoms): 51 to 169 s each on 16 vCPUs (AMD EPYC, Intel Xeon)."]}